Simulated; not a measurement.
{"series": "Ions by the loss of NH2 from SiCl₄₋ₙ(NH2)ₙ, in the gas", "what_changes": "the number of Cl ligands that NH2 replaces, n", "about": "These values are gathered from the members' own records, and the series may have further members that aren't given here. A pair of members is compared in the methods that have both. The methods disagree on it if two put it in opposite orders, each by more than any stated margin, and it's otherwise too close to tell if one is within that margin. Signs are counted likewise. A percentage is null where the mean size is within the margin. Agreement between methods doesn't show that they're right.", "quantities": [{"quantity": "the threshold at 0 K of dissociative attachment, with the electron on what is lost, in eV", "methods_and_checks": ["A threshold is the least energy that an electron has to bring for the parts at rest, with no barrier or resonance calculated, and a negative one means that the step gives out energy. Single points in PySCF, in a triple-zeta basis with diffuse functions (quadruple zeta for CCSD(T)), on ωB97X-D3(BJ) structures, with a shared spin–orbit shift and, unless the value is vertical, zero-point energy. A member may never have been made. Each ion has the lowest form that any start reached. Other isomers weren't searched for, and may lie lower. Thresholds of attachment aren't checked against measurements."], "members": [{"member": "e⁻ + SiCl3(NH2) → SiCl3 + NH2⁻", "ωB97M-V": 4.07, "PBE0-D3(BJ)": 3.94, "r²SCAN-D4": 3.83, "B2GP-PLYP-D3(BJ)": 3.97, "CCSD(T)": 3.99}, {"member": "e⁻ + SiCl2(NH2)2 → SiCl2(NH2) + NH2⁻", "ωB97M-V": 4.15, "PBE0-D3(BJ)": 4.02, "r²SCAN-D4": 3.9, "B2GP-PLYP-D3(BJ)": 4.05, "CCSD(T)": 4.06}, {"member": "e⁻ + SiCl(NH2)3 → SiCl(NH2)2 + NH2⁻", "ωB97M-V": 4.17, "PBE0-D3(BJ)": 4.02, "r²SCAN-D4": 3.91, "B2GP-PLYP-D3(BJ)": 4.06, "CCSD(T)": 4.07}, {"member": "e⁻ + Si(NH2)4 → Si(NH2)3 + NH2⁻", "ωB97M-V": 4.25, "PBE0-D3(BJ)": 4.1, "r²SCAN-D4": 4.0, "B2GP-PLYP-D3(BJ)": 4.15, "CCSD(T)": 4.16}], "agreement": {"margin": 0.05, "all methods": {"on_each_member's_sign": {"agree": 4, "disagree": 0}, "on_each_pair's_order": {"agree": 5, "disagree": 0, "too_close_to_tell": 1}}, "PBE0-D3(BJ) against ωB97M-V": {"on_each_member's_sign": {"agree": 4, "disagree": 0}, "on_each_pair's_order": {"agree": 5, "disagree": 0, "too_close_to_tell": 1}, "mean_difference": -0.14, "mean_absolute_difference_as_percent_of_the_mean_size": 3.4, "mean_absolute_difference_in_changes_between_members_as_percent_of_their_mean_size": 14.3}, "r²SCAN-D4 against ωB97M-V": {"on_each_member's_sign": {"agree": 4, "disagree": 0}, "on_each_pair's_order": {"agree": 5, "disagree": 0, "too_close_to_tell": 1}, "mean_difference": -0.25, "mean_absolute_difference_as_percent_of_the_mean_size": 6.0, "mean_absolute_difference_in_changes_between_members_as_percent_of_their_mean_size": 10.7}, "B2GP-PLYP-D3(BJ) against ωB97M-V": {"on_each_member's_sign": {"agree": 4, "disagree": 0}, "on_each_pair's_order": {"agree": 5, "disagree": 0, "too_close_to_tell": 1}, "mean_difference": -0.103, "mean_absolute_difference_as_percent_of_the_mean_size": 2.5, "mean_absolute_difference_in_changes_between_members_as_percent_of_their_mean_size": 5.4}, "CCSD(T) against ωB97M-V": {"on_each_member's_sign": {"agree": 4, "disagree": 0}, "on_each_pair's_order": {"agree": 5, "disagree": 0, "too_close_to_tell": 1}, "mean_difference": -0.09, "mean_absolute_difference_as_percent_of_the_mean_size": 2.2, "mean_absolute_difference_in_changes_between_members_as_percent_of_their_mean_size": 10.7}}}, {"quantity": "the threshold at 0 K of dissociative ionisation, in eV", "methods_and_checks": ["A threshold is the least energy that an electron has to bring for the parts at rest, with no barrier or resonance calculated, and a negative one means that the step gives out energy. Single points in PySCF, in a triple-zeta basis with diffuse functions (quadruple zeta for CCSD(T)), on ωB97X-D3(BJ) structures, with a shared spin–orbit shift and, unless the value is vertical, zero-point energy. A member may never have been made. Each ion has the lowest form that any start reached. Other isomers weren't searched for, and may lie lower. The check that follows covers only the members that are marked as within it. On 16 measured thresholds of dissociative ionisation (of halomethanes, three hydrides and three carbonyls), ωB97M-V is off by a mean of 0.25 eV (2.1%), which passes the limit of 3% that was set beforehand, as do its trends."], "members": [{"member": "e⁻ + SiCl3(NH2) → SiCl3⁺ + NH2 + 2 e⁻", "ωB97M-V": 12.49, "PBE0-D3(BJ)": 12.43, "r²SCAN-D4": 12.34, "B2GP-PLYP-D3(BJ)": 12.45, "CCSD(T)": 12.54}, {"member": "e⁻ + SiCl2(NH2)2 → SiCl2(NH2)⁺ + NH2 + 2 e⁻", "ωB97M-V": 11.7, "PBE0-D3(BJ)": 11.64, "r²SCAN-D4": 11.55, "B2GP-PLYP-D3(BJ)": 11.65, "CCSD(T)": 11.75}, {"member": "e⁻ + SiCl(NH2)3 → SiCl(NH2)2⁺ + NH2 + 2 e⁻", "ωB97M-V": 10.89, "PBE0-D3(BJ)": 10.82, "r²SCAN-D4": 10.74, "B2GP-PLYP-D3(BJ)": 10.84, "CCSD(T)": 10.96}, {"member": "e⁻ + Si(NH2)4 → Si(NH2)3⁺ + NH2 + 2 e⁻", "ωB97M-V": 10.15, "PBE0-D3(BJ)": 10.06, "r²SCAN-D4": 10.0, "B2GP-PLYP-D3(BJ)": 10.1, "CCSD(T)": 10.23}], "agreement": {"margin": 0.05, "all methods": {"on_each_member's_sign": {"agree": 4, "disagree": 0}, "on_each_pair's_order": {"agree": 6, "disagree": 0}}, "PBE0-D3(BJ) against ωB97M-V": {"on_each_member's_sign": {"agree": 4, "disagree": 0}, "on_each_pair's_order": {"agree": 6, "disagree": 0}, "mean_difference": -0.07, "mean_absolute_difference_as_percent_of_the_mean_size": 0.6, "mean_absolute_difference_in_changes_between_members_as_percent_of_their_mean_size": 1.3}, "r²SCAN-D4 against ωB97M-V": {"on_each_member's_sign": {"agree": 4, "disagree": 0}, "on_each_pair's_order": {"agree": 6, "disagree": 0}, "mean_difference": -0.15, "mean_absolute_difference_as_percent_of_the_mean_size": 1.3, "mean_absolute_difference_in_changes_between_members_as_percent_of_their_mean_size": 0.0}, "B2GP-PLYP-D3(BJ) against ωB97M-V": {"on_each_member's_sign": {"agree": 4, "disagree": 0}, "on_each_pair's_order": {"agree": 6, "disagree": 0}, "mean_difference": -0.0475, "mean_absolute_difference_as_percent_of_the_mean_size": 0.4, "mean_absolute_difference_in_changes_between_members_as_percent_of_their_mean_size": 0.4}, "CCSD(T) against ωB97M-V": {"on_each_member's_sign": {"agree": 4, "disagree": 0}, "on_each_pair's_order": {"agree": 6, "disagree": 0}, "mean_difference": 0.0625, "mean_absolute_difference_as_percent_of_the_mean_size": 0.6, "mean_absolute_difference_in_changes_between_members_as_percent_of_their_mean_size": 1.4}}}, {"quantity": "the threshold at 0 K of dissociative attachment, with the electron on what remains, in eV", "methods_and_checks": ["A threshold is the least energy that an electron has to bring for the parts at rest, with no barrier or resonance calculated, and a negative one means that the step gives out energy. Single points in PySCF, in a triple-zeta basis with diffuse functions (quadruple zeta for CCSD(T)), on ωB97X-D3(BJ) structures, with a shared spin–orbit shift and, unless the value is vertical, zero-point energy. A member may never have been made. Each ion has the lowest form that any start reached. Other isomers weren't searched for, and may lie lower. Thresholds of attachment aren't checked against measurements."], "members": [{"member": "e⁻ + SiCl3(NH2) → SiCl3⁻ + NH2", "ωB97M-V": 1.71, "PBE0-D3(BJ)": 1.69, "r²SCAN-D4": 1.67, "B2GP-PLYP-D3(BJ)": 1.77, "CCSD(T)": 1.8}, {"member": "e⁻ + SiCl2(NH2)2 → SiCl2(NH2)⁻ + NH2", "ωB97M-V": 2.48, "PBE0-D3(BJ)": 2.46, "r²SCAN-D4": 2.43, "B2GP-PLYP-D3(BJ)": 2.53, "CCSD(T)": 2.53}, {"member": "e⁻ + SiCl(NH2)3 → SiCl(NH2)2⁻ + NH2", "ωB97M-V": 3.17, "PBE0-D3(BJ)": 3.14, "r²SCAN-D4": 3.11, "B2GP-PLYP-D3(BJ)": 3.23, "CCSD(T)": 3.2}, {"member": "e⁻ + Si(NH2)4 → Si(NH2)3⁻ + NH2", "ωB97M-V": 4.11, "PBE0-D3(BJ)": 4.04, "r²SCAN-D4": 3.98, "B2GP-PLYP-D3(BJ)": 4.13, "CCSD(T)": 4.08}], "agreement": {"margin": 0.05, "all methods": {"on_each_member's_sign": {"agree": 4, "disagree": 0}, "on_each_pair's_order": {"agree": 6, "disagree": 0}}, "PBE0-D3(BJ) against ωB97M-V": {"on_each_member's_sign": {"agree": 4, "disagree": 0}, "on_each_pair's_order": {"agree": 6, "disagree": 0}, "mean_difference": -0.035, "mean_absolute_difference_as_percent_of_the_mean_size": 1.2, "mean_absolute_difference_in_changes_between_members_as_percent_of_their_mean_size": 2.0}, "r²SCAN-D4 against ωB97M-V": {"on_each_member's_sign": {"agree": 4, "disagree": 0}, "on_each_pair's_order": {"agree": 6, "disagree": 0}, "mean_difference": -0.07, "mean_absolute_difference_as_percent_of_the_mean_size": 2.4, "mean_absolute_difference_in_changes_between_members_as_percent_of_their_mean_size": 3.5}, "B2GP-PLYP-D3(BJ) against ωB97M-V": {"on_each_member's_sign": {"agree": 4, "disagree": 0}, "on_each_pair's_order": {"agree": 6, "disagree": 0}, "mean_difference": 0.0475, "mean_absolute_difference_as_percent_of_the_mean_size": 1.7, "mean_absolute_difference_in_changes_between_members_as_percent_of_their_mean_size": 1.6}, "CCSD(T) against ωB97M-V": {"on_each_member's_sign": {"agree": 4, "disagree": 0}, "on_each_pair's_order": {"agree": 6, "disagree": 0}, "mean_difference": 0.035, "mean_absolute_difference_as_percent_of_the_mean_size": 1.7, "mean_absolute_difference_in_changes_between_members_as_percent_of_their_mean_size": 4.8}}}]}